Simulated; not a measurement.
{"formula": "Ca2Mg5Si8O22F2", "space_group": "C2/m", "property": "surface energy and band edges", "of": {"face": "(0 1 0)", "termination": "half a plane of O, with Ca at 0.48 Å beneath it as cut"}, "method": {"name": "r²SCAN on a slab, with HSE06 for the band edges that are marked so", "program": "dft", "known_error": "In our tests on ten faces, ionisation energies were on average 0.4 eV off in HSE06 and 0.8 in r²SCAN, and up to 1.1 and 1.7 too low (MgO), and seven faces' affinities 0.3 and 0.4 eV off on average, and up to 0.9 and 1.2; the surface energy is untested."}, "notes": ["The band edges are the crystal's own, and leave out the face's states in the gap.", "The cut leaves half of one plane on each side, and a face that ends in a whole plane can have very different values.", "The cut breaks 8.0 Ca–O (2.42 Å) and 8.0 Mg–O (2.01 Å) bonds per nm², for the two new faces together.", "The slab is bare and stoichiometric. A learned potential (PET-OMat) chose its cut and starting positions, from which r²SCAN relaxed it, with its middle held. A reconstruction may have been missed.", "The remaining notes are on the crystal's structure and ground state.", "The gap in r²SCAN is typically 20 to 30% too narrow, by our tests."], "values": {"surface_energy_J_per_m2": 1.17, "ionisation_energy_eV": 7.77, "electron_affinity_eV": 1.79, "ionisation_energy_hse06_eV": 8.59, "electron_affinity_hse06_eV": 1.53, "gap_at_face_eV": 4.65, "filled_surface_states_above_valence_top_eV": 0.85, "empty_surface_states_below_conduction_bottom_eV": 0.48, "tensile_surface_stress_averaged_over_directions_N_per_m": 1.2, "outer_atoms_move_out_from_slab_middle_A": {"O": -0.03}}, "structure": {"cell": {"a": 9.82, "b": 17.998, "c": 5.268, "beta": 104.65}, "sites": [["Ca", "4g", 0, 0.2779, 0], ["Mg", "2c", 0, 0, 0.5], ["Mg", "4g", 0, 0.0883, 0], ["Mg", "4h", 0, 0.1762, 0.5], ["Si", "8j", 0.2111, 0.3289, 0.6957], ["Si", "8j", 0.218, 0.4163, 0.2029], ["O", "4i", 0.3405, 0, 0.7926], ["O", "8j", 0.1124, 0.0848, 0.718], ["O", "8j", 0.1185, 0.1698, 0.2244], ["O", "8j", 0.1354, 0.2512, 0.7081], ["O", "8j", 0.1527, 0.3647, 0.3989], ["O", "8j", 0.1551, 0.3807, 0.9117], ["F", "4i", 0.1017, 0, 0.2121]], "relaxed_in": "r²SCAN", "starting_structure": "a measured one from the Crystallography Open Database", "slab": {"atoms": 117, "thickness_A": 27.0, "surface_cell": {"a": 5.27, "b": 9.82, "gamma": 104.6}}}, "ground_state": {"method": "r²SCAN", "program": "dft", "energy_above_hull_meV_per_atom": 0, "magnetic_order": "none"}, "run_times": {"this_property": ["The learned potential PET-OMat, first guess at the structure, which DFT may not use (39 atoms): 8 s on 4 vCPUs (Intel Xeon).", "The learned potential PET-OMat, screening and relaxations of candidate slabs, 4 runs: from 2.8 min (at most 128 atoms, 1 face) to 12 min (at most 128 atoms, 11 faces) on 16 vCPUs (AMD EPYC), summing to 27 min.", "r²SCAN relaxation in a fixed cell, 5 runs (cell with vacuum): from 35 s (78 atoms, 8 k-points, 5 steps) to 1.7 min (195 atoms, 4 k-points, 7 steps) on 16 vCPUs (AMD EPYC), summing to 4.6 min.", "r²SCAN single point, 9 runs: from 9 s (39 atoms, 36 k-points) to 2.2 min (195 atoms, 8 k-points, cell with vacuum) on 16 vCPUs (AMD EPYC), summing to 5.9 min.", "r²SCAN single point (39 atoms, 24 k-points): 15 s on 4 vCPUs (AMD EPYC).", "r²SCAN single point with band energies, 2 runs (cell with vacuum): 1.8 min (117 atoms, 12 k-points, bands at 22 k-points) and 5.8 min (195 atoms, 8 k-points, bands at 18 k-points) on 16 vCPUs (AMD EPYC).", "r²SCAN single point with band energies, 2 runs (39 atoms, bands at 1 k-point): 19 s (16 k-points) and 20 s (20 k-points) on 4 vCPUs (AMD EPYC).", "HSE06 single point (39 atoms, 16 k-points): 25 s on 16 vCPUs (AMD EPYC).", "HSE06 single point, 2 runs (cell with vacuum): 1.9 min (78 atoms, 6 k-points) and 2.6 min (117 atoms, 3 k-points) on 16 vCPUs (AMD EPYC).", "Together these used 13 vCPU-hours.", "These runs were for 3 cuts of its faces together."]}}